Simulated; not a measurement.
{"formula": "Y4CNSe2", "space_group": "P2/m", "property": "optical response and colour of a metal", "method": {"name": "r²SCAN", "program": "dft", "known_error": "In our tests on 21 metals, its reflectance near 633 nm missed the measured one by 4 percentage points in the median, but by 19 to 28 in copper, TiN and AuAl₂, and in an earlier test by 38 in VN."}, "notes": ["The spectrum is that of independent particles, without local fields or spin–orbit coupling. The free electrons' damping isn't calculated, but taken as 0.1 eV. The transitions between bands are smeared by 0.1 eV, and their lifetimes, which would smooth peaks and dips, are left out.", "A reflectance is a flat surface's at normal incidence, and the colour is that of its mirror reflection in daylight. They and ε are means over polarisations. The film is free-standing and has that mean ε, and the sunlight is AM1.5G. The sphere is far smaller than the wavelength, and a value for a range is a mean over photon energy. The dip is the lowest clear local minimum from 390 to 750 nm, and its place is only rough.", "The lowest plasmon is taken as the first energy at which ε₁ rises through zero with an ε₂ under 2, or under 5 if that zero is sharp. The strongest peak of energy loss can lie far higher."], "values": {"unscreened_plasma_energy_of_free_electrons_eV": 3.6, "least_unscreened_plasma_energy_over_polarisations_eV": 2.93, "polarisation_of_plasmon_and_onset": "in the direction in which the crystal conducts best", "lowest_plasmon_eV": 1.3, "interband_onset_eV": null, "width_of_clear_window_above_plasmon_eV": 0.34, "reflectance_percent": {"450 nm": 27, "550 nm": 28, "633 nm": 26, "650 nm": 25}, "permittivity_at_633_nm": {"ε1": 8.4, "ε2": 3.3}, "dip_in_reflectance": {"wavelength_nm": 400, "reflectance_percent": 22}, "interband_ε2": {"0.5 eV": 0.84, "0.75 eV": 0.23, "1 eV": 0.11, "1.25 eV": 0.08, "1.5 eV": 0.36, "2 eV": 3.5, "3 eV": 4.1, "5 eV": 7.1}, "colour_CIELAB": {"L*": 60, "a*": -4, "b*": 2, "C*": 4}, "sunlight_absorbed_by_an_opaque_piece_percent": 65, "daylight_through_a_10_nm_film_percent": 56, "width_of_hyperbolic_range_eV": 0.25, "absorption_of_a_small_sphere_in_water_um2_per_um3": {"400 to 700 nm": 10, "700 to 1350 nm": 13}, "mean_interband_ε2_from_800_to_2500_nm": 0.23}, "structure": {"cell": {"a": 6.435, "b": 3.722, "c": 6.855, "beta": 108.31}, "sites": [["Y", "2m", 0.2651, 0, 0.799], ["Y", "2n", 0.2341, 0.5, 0.2036], ["C", "1a", 0, 0, 0], ["N", "1e", 0.5, 0.5, 0], ["Se", "1f", 0, 0.5, 0.5], ["Se", "1g", 0.5, 0, 0.5]], "relaxed_in": "r²SCAN", "starting_structure": "a calculated one from the Alexandria database"}, "ground_state": {"method": "r²SCAN", "program": "dft", "energy_above_hull_meV_per_atom": 29, "magnetic_order": "none"}, "notes_on_the_results": {"notes": ["The free electrons' plasma energy is 3.60 eV (3.9 along b, 3.9 along a and 2.9 perpendicular to the ab plane). The plasmon is given for light polarised in the direction in which the crystal conducts best. With the transitions between bands, the lowest plasmon lies at 1.30 eV, where that polarisation's ε₁ rises through zero and ε₂, with the free electrons' part, is 0.74.", "Up to 8 eV, the mean ε₂ of the transitions between bands has local peaks of 6.2 at 2.6 eV and 8.5 at 5.6 eV. For light polarised in the direction in which the crystal conducts best, the ε₂ of the transitions between bands is already over 1 at 0.3 eV, the lowest energy that is looked at, so no onset is given. But it falls under 1 higher up. Counting only energies below 5 eV, it stays there longest from 0.41 eV, and that stretch ends at 1.65 eV. It stays under 1 from the plasmon up to 1.65 eV, which is a clear window of 0.34 eV.", "At 633 nm, depending on the polarisation, the reflectance runs from 23 to 30%, a contrast of 7 points.", "Between 0.5 and 5 eV, a small sphere of it in water absorbs with its most prominent peak at 1.13 eV, where its cross-section for each volume is 71 μm² per μm³ and ε is −3.5 + 1.1i for the polarisation that absorbs most. The sphere's plasmon needs ε₁ near −3.5 and a small ε₂.", "From 1.01 eV to 1.26 eV the crystal is hyperbolic: ε₁ is negative for one polarisation and positive for another, and in both larger in size than ε₂. The loss matters least at 1.10 eV, where ε is −4.2 + 1.2i along b and 2.5 + 0.70i perpendicular to the ab plane. Its lower end is set by the positive ε₁, and just beyond it ε is 0.76 + 0.93i perpendicular to the ab plane. Its upper end is set by the negative ε₁, and just beyond it ε is −0.79 + 0.85i along a."]}, "run_times": {"this_property": ["r²SCAN single point with independent-particle optics (8 atoms, 384 k-points, 192-point k-mesh for the optics, 110 bands, k·p interpolation between the k-points): 81 s on 4 vCPUs (AMD EPYC)."]}}